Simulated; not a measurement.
{"material": "amorphous Zr₀.₈Hf₀.₂O₂ on 4H-SiC", "family": "amorphous insulators on GaN and silicon carbide", "design": {"channel": "4H-SiC", "host": "Zr", "guest": "Hf", "share": 0.2, "nitrogen": 0}, "what": "one periodic stack of amorphous Zr₀.₈Hf₀.₂O₂ and 4H-SiC(0001), with two interfaces", "formula": "Hf6Zr24C120H24O72Si120", "method": "Quenched from the melt with the learned potential PET-MAD, and partly relaxed in r²SCAN with the channel's inner planes held. The barriers use this stack's line-up, HSE06 edges for the channel, and dielectric-dependent PBE0 edges for the vibrating glass. The channel is two mirrored halves, whose backs are capped with hydrogen and face each other across a gap.", "check_against_measurements": {"summary": "Barriers for holes were compared with 18 photoemission values from three groups, mostly of simple oxides on GaN. A change of insulator within one group's values was 0.63 eV off, against 1.03 eV for predicting no change, but among the metal oxides alone it was hardly better than predicting no change. Barriers for electrons failed the same check (1.6 eV off, no better than no change), and oxynitrides, the interface's own dipole and the other properties are unchecked.", "properties": {"barrier for holes": {"bar": "missed, with an error in a change of 0.63 eV, where 0.5 was allowed and predicting no change gives 1.03", "least_change_taken_as_resolved": "0.65 eV"}}, "failed": {"barrier for electrons": "an error in a change of 1.63 eV, against a bar of 0.50 and 1.60 for predicting no change"}}, "known_limit": "Against 12 measured cases on GaN and SiC, ten of this method's conduction edges were within about 0.8 eV, as often high as low. MgO's was about 3 eV too low, and that of an oxide of Al and Ti 1.5 eV too high. So a change in the barrier for electrons between insulators was no better than predicting none.", "caveats": ["By our own rule, a cell is partly crystallised if its cations' strongest Bragg peak is over half a perfect crystal's. Glassy ones have 0.15 to 0.4 of it, and some lie between.", "The hybrid's gaps of these glasses can miss those of real films by about 2 eV either way. Silica's is 9.9 eV against a measured 8.9 (Afanas'ev and Stesmans, 2000), and MgO's barriers on GaN are 2.3 eV for holes and 0.1 for electrons, against a measured 1.2 and 2.8 (Supardan and colleagues, 2019)."], "quench_ps": 13.8, "partly_crystallised": false, "strongest_bragg_peak_of_the_cations": 0.347, "barriers_ev": {"electrons": 0.375, "holes": 2.014}, "r2scan_gap_at_one_k_point_ev": 2.642, "largest_force_left_ev_angstrom": 0.089, "structure_from_learned_potential": {"lattice_angstrom": [[9.228, 5.328, 0.0], [-9.228, 5.328, 0.0], [0.0, 0.0, 43.671]], "sites_fractional": [["Si", 0.9988, 0.5, 0.6278], ["Si", 0.1665, 0.8342, 0.6272], ["Si", 0.9979, 0.0007, 0.6279], ["Si", 0.1642, 0.3327, 0.627], ["Si", 0.3325, 0.6674, 0.628], ["Si", 0.3305, 0.1654, 0.6264], ["Si", 0.4945, 0.4981, 0.6294], ["Si", 0.6646, 0.8327, 0.6281], ["Si", 0.5005, 0.9986, 0.6266], ["Si", 0.6647, 0.3303, 0.6286], ["Si", 0.8344, 0.6706, 0.6292], ["Si", 0.8318, 0.1685, 0.6285], ["C", 0.1655, 0.6661, 0.6135], ["C", 0.333, 0.9999, 0.6129], ["C", 0.1644, 0.1656, 0.6128], ["C", 0.3319, 0.5002, 0.6132], ["C", 0.4996, 0.8319, 0.613], ["C", 0.4992, 0.3342, 0.6141], ["C", 0.6647, 0.6649, 0.6148], ["C", 0.8308, 0.0003, 0.614], ["C", 0.6662, 0.1669, 0.6128], ["C", 0.8314, 0.501, 0.6146], ["C", 0.9991, 0.8344, 0.6132], ["C", 0.9983, 0.3341, 0.6134], ["Si", 0.1664, 0.6662, 0.5701], ["Si", 0.3331, 1.0, 0.5697], ["Si", 0.166, 0.1662, 0.5698], ["Si", 0.3333, 0.5002, 0.5701], ["Si", 0.5002, 0.833, 0.5699], ["Si", 0.5001, 0.3339, 0.5703], ["Si", 0.6662, 0.666, 0.5706], ["Si", 0.8326, 0.0001, 0.5703], ["Si", 0.6668, 0.1669, 0.5699], ["Si", 0.8328, 0.5003, 0.5705], ["Si", 0.9996, 0.8334, 0.5701], ["Si", 0.9996, 0.3336, 0.5701], ["C", 0.1667, 0.5, 0.5556], ["C", 0.3333, 0.8333, 0.5556], ["C", 0.1667, 1.0, 0.5556], ["C", 0.3333, 0.3333, 0.5556], ["C", 0.5, 0.6667, 0.5556], ["C", 0.5, 0.1667, 0.5556], ["C", 0.6667, 0.5, 0.5556], ["C", 0.8333, 0.8333, 0.5556], ["C", 0.6667, 1.0, 0.5556], ["C", 0.8333, 0.3333, 0.5556], ["C", 0.0, 0.6667, 0.5556], ["C", 0.0, 0.1667, 0.5556], ["Si", 0.1667, 0.5, 0.5122], ["Si", 0.3333, 0.8333, 0.5122], ["Si", 0.1667, 1.0, 0.5122], ["Si", 0.3333, 0.3333, 0.5122], ["Si", 0.5, 0.6667, 0.5122], ["Si", 0.5, 0.1667, 0.5122], ["Si", 0.6667, 0.5, 0.5122], ["Si", 0.8333, 0.8333, 0.5122], ["Si", 0.6667, 1.0, 0.5122], ["Si", 0.8333, 0.3333, 0.5122], ["Si", 0.0, 0.6667, 0.5122], ["Si", 0.0, 0.1667, 0.5122], ["C", 0.1667, 0.6667, 0.4978], ["C", 0.3333, 0.0, 0.4978], ["C", 0.1667, 0.1667, 0.4978], ["C", 0.3333, 0.5, 0.4978], ["C", 0.5, 0.8333, 0.4978], ["C", 0.5, 0.3333, 0.4978], ["C", 0.6667, 0.6667, 0.4978], ["C", 0.8333, 0.0, 0.4978], ["C", 0.6667, 0.1667, 0.4978], ["C", 0.8333, 0.5, 0.4978], ["C", 0.0, 0.8333, 0.4978], ["C", 0.0, 0.3333, 0.4978], ["Si", 0.1667, 0.6667, 0.4545], ["Si", 0.3333, 0.0, 0.4545], ["Si", 0.1667, 0.1667, 0.4545], ["Si", 0.3333, 0.5, 0.4545], ["Si", 0.5, 0.8333, 0.4545], ["Si", 0.5, 0.3333, 0.4545], ["Si", 0.6667, 0.6667, 0.4545], ["Si", 0.8333, 0.0, 0.4545], ["Si", 0.6667, 0.1667, 0.4545], ["Si", 0.8333, 0.5, 0.4545], ["Si", 0.0, 0.8333, 0.4545], ["Si", 0.0, 0.3333, 0.4545], ["C", 1.0, 0.5, 0.4403], ["C", 0.1667, 0.8333, 0.4403], ["C", 0.0, 0.0, 0.4403], ["C", 0.1667, 0.3333, 0.4403], ["C", 0.3333, 0.6667, 0.4403], ["C", 0.3333, 0.1667, 0.4403], ["C", 0.5, 0.5, 0.4403], ["C", 0.6667, 0.8333, 0.4403], ["C", 0.5, 1.0, 0.4403], ["C", 0.6667, 0.3333, 0.4403], ["C", 0.8333, 0.6667, 0.4403], ["C", 0.8333, 0.1667, 0.4403], ["Si", 1.0, 0.5, 0.3969], ["Si", 0.1667, 0.8333, 0.3969], ["Si", 0.0, 0.0, 0.3969], ["Si", 0.1667, 0.3333, 0.3969], ["Si", 0.3333, 0.6667, 0.3969], ["Si", 0.3333, 0.1667, 0.3969], ["Si", 0.5, 0.5, 0.3969], ["Si", 0.6667, 0.8333, 0.3969], ["Si", 0.5, 1.0, 0.3969], ["Si", 0.6667, 0.3333, 0.3969], ["Si", 0.8333, 0.6667, 0.3969], ["Si", 0.8333, 0.1667, 0.3969], ["C", 0.1667, 0.6667, 0.3825], ["C", 0.3333, 0.0, 0.3825], ["C", 0.1667, 0.1667, 0.3825], ["C", 0.3333, 0.5, 0.3825], ["C", 0.5, 0.8333, 0.3825], ["C", 0.5, 0.3333, 0.3825], ["C", 0.6667, 0.6667, 0.3825], ["C", 0.8333, 0.0, 0.3825], ["C", 0.6667, 0.1667, 0.3825], ["C", 0.8333, 0.5, 0.3825], ["C", 0.0, 0.8333, 0.3825], ["C", 0.0, 0.3333, 0.3825], ["H", 0.1667, 0.6667, 0.358], ["H", 0.3333, 0.0, 0.358], ["H", 0.1667, 0.1667, 0.358], ["H", 0.3333, 0.5, 0.358], ["H", 0.5, 0.8333, 0.358], ["H", 0.5, 0.3333, 0.358], ["H", 0.6667, 0.6667, 0.358], ["H", 0.8333, 0.0, 0.358], ["H", 0.6667, 0.1667, 0.358], ["H", 0.8333, 0.5, 0.358], ["H", 0.0, 0.8333, 0.358], ["H", 0.0, 0.3333, 0.358], ["Si", 0.0043, 0.5043, 0.0002], ["Si", 0.1673, 0.8362, 0.0015], ["Si", 0.0032, 0.0055, 0.9997], ["Si", 0.1707, 0.3349, 1.0], ["Si", 0.3347, 0.6735, 0.9996], ["Si", 0.3355, 0.1692, 0.9994], ["Si", 0.5056, 0.5025, 0.9986], ["Si", 0.6664, 0.8376, 0.999], ["Si", 0.5058, 0.0074, 0.0001], ["Si", 0.6711, 0.3386, 0.0014], ["Si", 0.8354, 0.6743, 0.0026], ["Si", 0.8365, 0.1745, 0.9995], ["C", 0.1683, 0.6692, 0.015], ["C", 0.3368, 0.0035, 0.0139], ["C", 0.1695, 0.1693, 0.0145], ["C", 0.3375, 0.5047, 0.0125], ["C", 0.5017, 0.8382, 0.0142], ["C", 0.5021, 0.3355, 0.0142], ["C", 0.6664, 0.6713, 0.0146], ["C", 0.8346, 0.0048, 0.013], ["C", 0.6707, 0.172, 0.0148], ["C", 0.8376, 0.5056, 0.0147], ["C", 0.0023, 0.8397, 0.0154], ["C", 0.0038, 0.3372, 0.0142], ["Si", 0.167, 0.6668, 0.0579], ["Si", 0.3342, 0.0008, 0.0575], ["Si", 0.1671, 0.1669, 0.0576], ["Si", 0.3343, 0.501, 0.0569], ["Si", 0.5002, 0.834, 0.0575], ["Si", 0.5, 0.3336, 0.0575], ["Si", 0.6659, 0.6675, 0.0577], ["Si", 0.8334, 0.0008, 0.0571], ["Si", 0.6673, 0.1673, 0.0579], ["Si", 0.8342, 0.5008, 0.058], ["Si", 0.0004, 0.8348, 0.0582], ["Si", 0.0006, 0.3338, 0.0576], ["C", 0.1667, 0.5, 0.0719], ["C", 0.3333, 0.8333, 0.0719], ["C", 0.1667, 1.0, 0.0719], ["C", 0.3333, 0.3333, 0.0719], ["C", 0.5, 0.6667, 0.0719], ["C", 0.5, 0.1667, 0.0719], ["C", 0.6667, 0.5, 0.0719], ["C", 0.8333, 0.8333, 0.0719], ["C", 0.6667, 1.0, 0.0719], ["C", 0.8333, 0.3333, 0.0719], ["C", 0.0, 0.6667, 0.0719], ["C", 0.0, 0.1667, 0.0719], ["Si", 0.1667, 0.5, 0.1153], ["Si", 0.3333, 0.8333, 0.1153], ["Si", 0.1667, 1.0, 0.1153], ["Si", 0.3333, 0.3333, 0.1153], ["Si", 0.5, 0.6667, 0.1153], ["Si", 0.5, 0.1667, 0.1153], ["Si", 0.6667, 0.5, 0.1153], ["Si", 0.8333, 0.8333, 0.1153], ["Si", 0.6667, 1.0, 0.1153], ["Si", 0.8333, 0.3333, 0.1153], ["Si", 0.0, 0.6667, 0.1153], ["Si", 0.0, 0.1667, 0.1153], ["C", 0.1667, 0.6667, 0.1298], ["C", 0.3333, 0.0, 0.1298], ["C", 0.1667, 0.1667, 0.1298], ["C", 0.3333, 0.5, 0.1298], ["C", 0.5, 0.8333, 0.1298], ["C", 0.5, 0.3333, 0.1298], ["C", 0.6667, 0.6667, 0.1298], ["C", 0.8333, 0.0, 0.1298], ["C", 0.6667, 0.1667, 0.1298], ["C", 0.8333, 0.5, 0.1298], ["C", 0.0, 0.8333, 0.1298], ["C", 0.0, 0.3333, 0.1298], ["Si", 0.1667, 0.6667, 0.173], ["Si", 0.3333, 0.0, 0.173], ["Si", 0.1667, 0.1667, 0.173], ["Si", 0.3333, 0.5, 0.173], ["Si", 0.5, 0.8333, 0.173], ["Si", 0.5, 0.3333, 0.173], ["Si", 0.6667, 0.6667, 0.173], ["Si", 0.8333, 0.0, 0.173], ["Si", 0.6667, 0.1667, 0.173], ["Si", 0.8333, 0.5, 0.173], ["Si", 0.0, 0.8333, 0.173], ["Si", 0.0, 0.3333, 0.173], ["C", 1.0, 0.5, 0.1873], ["C", 0.1667, 0.8333, 0.1873], ["C", 0.0, 0.0, 0.1873], ["C", 0.1667, 0.3333, 0.1873], ["C", 0.3333, 0.6667, 0.1873], ["C", 0.3333, 0.1667, 0.1873], ["C", 0.5, 0.5, 0.1873], ["C", 0.6667, 0.8333, 0.1873], ["C", 0.5, 1.0, 0.1873], ["C", 0.6667, 0.3333, 0.1873], ["C", 0.8333, 0.6667, 0.1873], ["C", 0.8333, 0.1667, 0.1873], ["Si", 1.0, 0.5, 0.2306], ["Si", 0.1667, 0.8333, 0.2306], ["Si", 0.0, 0.0, 0.2306], ["Si", 0.1667, 0.3333, 0.2306], ["Si", 0.3333, 0.6667, 0.2306], ["Si", 0.3333, 0.1667, 0.2306], ["Si", 0.5, 0.5, 0.2306], ["Si", 0.6667, 0.8333, 0.2306], ["Si", 0.5, 1.0, 0.2306], ["Si", 0.6667, 0.3333, 0.2306], ["Si", 0.8333, 0.6667, 0.2306], ["Si", 0.8333, 0.1667, 0.2306], ["C", 0.1667, 0.6667, 0.2451], ["C", 0.3333, 0.0, 0.2451], ["C", 0.1667, 0.1667, 0.2451], ["C", 0.3333, 0.5, 0.2451], ["C", 0.5, 0.8333, 0.2451], ["C", 0.5, 0.3333, 0.2451], ["C", 0.6667, 0.6667, 0.2451], ["C", 0.8333, 0.0, 0.2451], ["C", 0.6667, 0.1667, 0.2451], ["C", 0.8333, 0.5, 0.2451], ["C", 0.0, 0.8333, 0.2451], ["C", 0.0, 0.3333, 0.2451], ["H", 0.1667, 0.6667, 0.2696], ["H", 0.3333, 0.0, 0.2696], ["H", 0.1667, 0.1667, 0.2696], ["H", 0.3333, 0.5, 0.2696], ["H", 0.5, 0.8333, 0.2696], ["H", 0.5, 0.3333, 0.2696], ["H", 0.6667, 0.6667, 0.2696], ["H", 0.8333, 0.0, 0.2696], ["H", 0.6667, 0.1667, 0.2696], ["H", 0.8333, 0.5, 0.2696], ["H", 0.0, 0.8333, 0.2696], ["H", 0.0, 0.3333, 0.2696], ["Zr", 0.1815, 0.9912, 0.7464], ["O", 0.8506, 0.6908, 0.6675], ["O", 0.4712, 0.7176, 0.8954], ["Zr", 0.2263, 0.1146, 0.8155], ["O", 0.9489, 0.5321, 0.7933], ["O", 0.9762, 0.812, 0.7245], ["Zr", 0.2707, 0.636, 0.8722], ["Zr", 0.4744, 0.6585, 0.6959], ["O", 0.6946, 0.6842, 0.9136], ["Zr", 0.2078, 0.5489, 0.7469], ["O", 0.5574, 0.0172, 0.9058], ["O", 0.2832, 0.8107, 0.9044], ["O", 0.5268, 0.4963, 0.9617], ["O", 0.8532, 0.2419, 0.9037], ["O", 0.2592, 0.9642, 0.8359], ["O", 0.657, 0.7329, 0.7226], ["O", 0.8179, 0.0053, 0.727], ["O", 0.8232, 0.9461, 0.8992], ["O", 0.3936, 0.8242, 0.8476], ["O", 0.4209, 0.7386, 0.7359], ["Zr", 0.0318, 0.3385, 0.9321], ["O", 0.9014, 0.7518, 0.7938], ["O", 0.6612, 0.3134, 0.6661], ["O", 0.335, 0.6946, 0.9619], ["O", 0.0506, 0.0456, 0.7813], ["Zr", 0.887, 0.6144, 0.7584], ["Zr", 0.4768, 0.1306, 0.6921], ["Zr", 0.3904, 0.9939, 0.8741], ["O", 0.4524, 0.29, 0.7172], ["Zr", 0.8953, 0.8467, 0.9289], ["O", 0.6778, 0.4947, 0.7652], ["Zr", 0.494, 0.8336, 0.9337], ["O", 0.5273, 0.0211, 0.9623], ["O", 0.75, 0.4598, 0.8431], ["Hf", 0.913, 0.6395, 0.831], ["O", 0.3833, 0.2844, 0.8329], ["Hf", 0.8631, 0.9139, 0.8094], ["O", 0.208, 0.4603, 0.8479], ["Hf", 0.6787, 0.1964, 0.9301], ["O", 0.0147, 0.5046, 0.9621], ["O", 0.8421, 0.7745, 0.8484], ["Hf", 0.3147, 0.833, 0.8048], ["O", 0.1103, 0.3593, 0.7789], ["Zr", 0.6629, 0.7508, 0.8721], ["O", 0.8436, 0.5071, 0.7161], ["Zr", 0.214, 0.1344, 0.9239], ["Zr", 0.9853, 0.1728, 0.7521], ["O", 0.8393, 0.1974, 0.9615], ["O", 0.6844, 0.3461, 0.9636], ["O", 0.0373, 0.0792, 0.8403], ["O", 0.3325, 0.1689, 0.6644], ["Zr", 0.8396, 0.8677, 0.6965], ["Zr", 0.1004, 0.6883, 0.9303], ["O", 0.1328, 0.5269, 0.9088], ["Zr", 0.5539, 0.3535, 0.8608], ["O", 0.3246, 0.9879, 0.7201], ["O", 0.0039, 0.0058, 0.9618], ["Hf", 0.0186, 0.6789, 0.6925], ["Zr", 0.0664, 0.444, 0.8165], ["O", 0.8308, 0.6812, 0.9653], ["O", 0.9895, 0.5027, 0.6663], ["O", 0.0946, 0.9313, 0.9114], ["O", 0.5548, 0.5387, 0.8655], ["O", 0.6468, 0.202, 0.7236], ["O", 0.6395, 0.3441, 0.9067], ["O", 0.6562, 0.8406, 0.961], ["O", 0.6694, 0.7837, 0.7889], ["O", 0.8134, 0.0659, 0.7844], ["O", 0.1657, 0.323, 0.9625], ["O", 0.1348, 0.1492, 0.7253], ["O", 0.2478, 0.6316, 0.7909], ["O", 0.3291, 0.1658, 0.9621], ["O", 0.3159, 0.4751, 0.7196], ["O", 0.3475, 0.1603, 0.7749], ["O", 0.6755, 0.2492, 0.7878], ["O", 0.8348, 0.1846, 0.6657], ["O", 0.8954, 0.2572, 0.8362], ["Zr", 0.6856, 0.1181, 0.8156], ["O", 0.9944, 0.34, 0.7266], ["O", 0.0951, 0.6359, 0.8452], ["Zr", 0.8339, 0.3225, 0.6973], ["O", 0.109, 0.6498, 0.7316], ["O", 0.363, 0.159, 0.8924], ["O", 0.1657, 0.3246, 0.6639], ["Hf", 0.689, 0.5149, 0.9346], ["Zr", 0.5586, 0.2889, 0.7572], ["O", 0.563, 0.1447, 0.8499], ["O", 0.7399, 0.9601, 0.8439], ["O", 0.9851, 0.9955, 0.6653], ["Zr", 0.9186, 0.1243, 0.8699], ["O", 0.4752, 0.4942, 0.6676], ["O", 0.3437, 0.6746, 0.6652], ["O", 0.1613, 0.8256, 0.6644], ["O", 0.0924, 0.2172, 0.9045], ["O", 0.5001, 0.9986, 0.6637], ["Zr", 0.2855, 0.2983, 0.6952], ["O", 0.1779, 0.8641, 0.7796], ["Zr", 0.6274, 0.8703, 0.7557], ["O", 0.6623, 0.82, 0.6665], ["O", 0.1542, 0.826, 0.9647], ["O", 0.9087, 0.6419, 0.9151], ["O", 0.5153, 0.944, 0.7884]]}, "structure_after_r2scan": {"lattice_angstrom": [[9.228, 5.328, 0.0], [-9.228, 5.328, 0.0], [0.0, 0.0, 43.671]], "sites_fractional": [["Si", 0.9983, 0.498, 0.6274], ["Si", 0.1658, 0.8323, 0.6268], ["Si", 0.9972, 0.9987, 0.6276], ["Si", 0.164, 0.3309, 0.6268], ["Si", 0.3322, 0.6658, 0.6276], ["Si", 0.33, 0.1639, 0.626], ["Si", 0.4939, 0.4963, 0.629], ["Si", 0.6642, 0.8308, 0.6278], ["Si", 0.4997, 0.9971, 0.6263], ["Si", 0.664, 0.3284, 0.6283], ["Si", 0.8342, 0.6686, 0.6288], ["Si", 0.8312, 0.1667, 0.628], ["C", 0.1651, 0.6645, 0.6133], ["C", 0.3323, 0.9984, 0.6127], ["C", 0.1638, 0.1639, 0.6127], ["C", 0.3312, 0.4986, 0.6131], ["C", 0.4993, 0.8308, 0.6129], ["C", 0.4987, 0.3326, 0.614], ["C", 0.6645, 0.6633, 0.6147], ["C", 0.8303, 0.9988, 0.6138], ["C", 0.6656, 0.1651, 0.6125], ["C", 0.8309, 0.4992, 0.6145], ["C", 0.9988, 0.833, 0.613], ["C", 0.9983, 0.3325, 0.6132], ["Si", 0.1663, 0.6658, 0.57], ["Si", 0.3329, 0.9997, 0.5697], ["Si", 0.1659, 0.1658, 0.5697], ["Si", 0.3331, 0.4999, 0.5701], ["Si", 0.5002, 0.8328, 0.5699], ["Si", 0.5001, 0.3337, 0.5703], ["Si", 0.6662, 0.6657, 0.5706], ["Si", 0.8324, 0.9998, 0.5703], ["Si", 0.6667, 0.1665, 0.5698], ["Si", 0.8326, 0.4999, 0.5705], ["Si", 0.9996, 0.8332, 0.57], ["Si", 0.9996, 0.3334, 0.57], ["C", 0.1667, 0.5, 0.5556], ["C", 0.3333, 0.8333, 0.5556], ["C", 0.1667, 1.0, 0.5556], ["C", 0.3333, 0.3333, 0.5556], ["C", 0.5, 0.6667, 0.5556], ["C", 0.5, 0.1667, 0.5556], ["C", 0.6667, 0.5, 0.5556], ["C", 0.8333, 0.8333, 0.5556], ["C", 0.6667, 1.0, 0.5556], ["C", 0.8333, 0.3333, 0.5556], ["C", 0.0, 0.6667, 0.5556], ["C", 0.0, 0.1667, 0.5556], ["Si", 0.1667, 0.5, 0.5122], ["Si", 0.3333, 0.8333, 0.5122], ["Si", 0.1667, 1.0, 0.5122], ["Si", 0.3333, 0.3333, 0.5122], ["Si", 0.5, 0.6667, 0.5122], ["Si", 0.5, 0.1667, 0.5122], ["Si", 0.6667, 0.5, 0.5122], ["Si", 0.8333, 0.8333, 0.5122], ["Si", 0.6667, 1.0, 0.5122], ["Si", 0.8333, 0.3333, 0.5122], ["Si", 0.0, 0.6667, 0.5122], ["Si", 0.0, 0.1667, 0.5122], ["C", 0.1667, 0.6667, 0.4978], ["C", 0.3333, 0.0, 0.4978], ["C", 0.1667, 0.1667, 0.4978], ["C", 0.3333, 0.5, 0.4978], ["C", 0.5, 0.8333, 0.4978], ["C", 0.5, 0.3333, 0.4978], ["C", 0.6667, 0.6667, 0.4978], ["C", 0.8333, 0.0, 0.4978], ["C", 0.6667, 0.1667, 0.4978], ["C", 0.8333, 0.5, 0.4978], ["C", 0.0, 0.8333, 0.4978], ["C", 0.0, 0.3333, 0.4978], ["Si", 0.1667, 0.6667, 0.4545], ["Si", 0.3333, 0.0, 0.4545], ["Si", 0.1667, 0.1667, 0.4545], ["Si", 0.3333, 0.5, 0.4545], ["Si", 0.5, 0.8333, 0.4545], ["Si", 0.5, 0.3333, 0.4545], ["Si", 0.6667, 0.6667, 0.4545], ["Si", 0.8333, 0.0, 0.4545], ["Si", 0.6667, 0.1667, 0.4545], ["Si", 0.8333, 0.5, 0.4545], ["Si", 0.0, 0.8333, 0.4545], ["Si", 0.0, 0.3333, 0.4545], ["C", 1.0, 0.5, 0.4403], ["C", 0.1667, 0.8333, 0.4403], ["C", 0.0, 0.0, 0.4403], ["C", 0.1667, 0.3333, 0.4403], ["C", 0.3333, 0.6667, 0.4403], ["C", 0.3333, 0.1667, 0.4403], ["C", 0.5, 0.5, 0.4403], ["C", 0.6667, 0.8333, 0.4403], ["C", 0.5, 1.0, 0.4403], ["C", 0.6667, 0.3333, 0.4403], ["C", 0.8333, 0.6667, 0.4403], ["C", 0.8333, 0.1667, 0.4403], ["Si", 1.0, 0.5, 0.3969], ["Si", 0.1667, 0.8333, 0.3969], ["Si", 0.0, 0.0, 0.3969], ["Si", 0.1667, 0.3333, 0.3969], ["Si", 0.3333, 0.6667, 0.3969], ["Si", 0.3333, 0.1667, 0.3969], ["Si", 0.5, 0.5, 0.3969], ["Si", 0.6667, 0.8333, 0.3969], ["Si", 0.5, 1.0, 0.3969], ["Si", 0.6667, 0.3333, 0.3969], ["Si", 0.8333, 0.6667, 0.3969], ["Si", 0.8333, 0.1667, 0.3969], ["C", 0.1667, 0.6667, 0.3825], ["C", 0.3333, 0.0, 0.3825], ["C", 0.1667, 0.1667, 0.3825], ["C", 0.3333, 0.5, 0.3825], ["C", 0.5, 0.8333, 0.3825], ["C", 0.5, 0.3333, 0.3825], ["C", 0.6667, 0.6667, 0.3825], ["C", 0.8333, 0.0, 0.3825], ["C", 0.6667, 0.1667, 0.3825], ["C", 0.8333, 0.5, 0.3825], ["C", 0.0, 0.8333, 0.3825], ["C", 0.0, 0.3333, 0.3825], ["H", 0.1667, 0.6667, 0.358], ["H", 0.3333, 0.0, 0.358], ["H", 0.1667, 0.1667, 0.358], ["H", 0.3333, 0.5, 0.358], ["H", 0.5, 0.8333, 0.358], ["H", 0.5, 0.3333, 0.358], ["H", 0.6667, 0.6667, 0.358], ["H", 0.8333, 0.0, 0.358], ["H", 0.6667, 0.1667, 0.358], ["H", 0.8333, 0.5, 0.358], ["H", 0.0, 0.8333, 0.358], ["H", 0.0, 0.3333, 0.358], ["Si", 0.0031, 0.5008, 0.0003], ["Si", 0.1657, 0.8335, 0.0013], ["Si", 0.002, 0.0022, 0.9994], ["Si", 0.1698, 0.3321, 0.9998], ["Si", 0.3331, 0.6707, 0.9994], ["Si", 0.3344, 0.1664, 0.9993], ["Si", 0.5049, 0.4997, 0.9984], ["Si", 0.6649, 0.8341, 0.9989], ["Si", 0.5044, 0.0041, 0.9999], ["Si", 0.6697, 0.335, 0.0014], ["Si", 0.8342, 0.6709, 0.0025], ["Si", 0.8352, 0.1712, 0.9996], ["C", 0.1671, 0.667, 0.0149], ["C", 0.3355, 0.0008, 0.0137], ["C", 0.1685, 0.1666, 0.0143], ["C", 0.3366, 0.5025, 0.0122], ["C", 0.5005, 0.8353, 0.0141], ["C", 0.501, 0.3328, 0.0141], ["C", 0.6657, 0.6686, 0.0146], ["C", 0.8337, 0.002, 0.0127], ["C", 0.6694, 0.169, 0.0148], ["C", 0.8364, 0.5026, 0.0146], ["C", 0.0012, 0.837, 0.0152], ["C", 0.003, 0.3342, 0.0142], ["Si", 0.1667, 0.6664, 0.0578], ["Si", 0.3339, 0.0002, 0.0574], ["Si", 0.1668, 0.1663, 0.0575], ["Si", 0.3342, 0.5006, 0.0568], ["Si", 0.4999, 0.8335, 0.0574], ["Si", 0.4998, 0.3331, 0.0574], ["Si", 0.6657, 0.667, 0.0576], ["Si", 0.8333, 0.0002, 0.057], ["Si", 0.667, 0.1668, 0.0578], ["Si", 0.8341, 0.5004, 0.0579], ["Si", 0.0002, 0.8344, 0.058], ["Si", 0.0005, 0.3333, 0.0575], ["C", 0.1667, 0.5, 0.0719], ["C", 0.3333, 0.8333, 0.0719], ["C", 0.1667, 1.0, 0.0719], ["C", 0.3333, 0.3333, 0.0719], ["C", 0.5, 0.6667, 0.0719], ["C", 0.5, 0.1667, 0.0719], ["C", 0.6667, 0.5, 0.0719], ["C", 0.8333, 0.8333, 0.0719], ["C", 0.6667, 1.0, 0.0719], ["C", 0.8333, 0.3333, 0.0719], ["C", 0.0, 0.6667, 0.0719], ["C", 0.0, 0.1667, 0.0719], ["Si", 0.1667, 0.5, 0.1153], ["Si", 0.3333, 0.8333, 0.1153], ["Si", 0.1667, 1.0, 0.1153], ["Si", 0.3333, 0.3333, 0.1153], ["Si", 0.5, 0.6667, 0.1153], ["Si", 0.5, 0.1667, 0.1153], ["Si", 0.6667, 0.5, 0.1153], ["Si", 0.8333, 0.8333, 0.1153], ["Si", 0.6667, 1.0, 0.1153], ["Si", 0.8333, 0.3333, 0.1153], ["Si", 0.0, 0.6667, 0.1153], ["Si", 0.0, 0.1667, 0.1153], ["C", 0.1667, 0.6667, 0.1298], ["C", 0.3333, 0.0, 0.1298], ["C", 0.1667, 0.1667, 0.1298], ["C", 0.3333, 0.5, 0.1298], ["C", 0.5, 0.8333, 0.1298], ["C", 0.5, 0.3333, 0.1298], ["C", 0.6667, 0.6667, 0.1298], ["C", 0.8333, 0.0, 0.1298], ["C", 0.6667, 0.1667, 0.1298], ["C", 0.8333, 0.5, 0.1298], ["C", 0.0, 0.8333, 0.1298], ["C", 0.0, 0.3333, 0.1298], ["Si", 0.1667, 0.6667, 0.173], ["Si", 0.3333, 0.0, 0.173], ["Si", 0.1667, 0.1667, 0.173], ["Si", 0.3333, 0.5, 0.173], ["Si", 0.5, 0.8333, 0.173], ["Si", 0.5, 0.3333, 0.173], ["Si", 0.6667, 0.6667, 0.173], ["Si", 0.8333, 0.0, 0.173], ["Si", 0.6667, 0.1667, 0.173], ["Si", 0.8333, 0.5, 0.173], ["Si", 0.0, 0.8333, 0.173], ["Si", 0.0, 0.3333, 0.173], ["C", 1.0, 0.5, 0.1873], ["C", 0.1667, 0.8333, 0.1873], ["C", 0.0, 0.0, 0.1873], ["C", 0.1667, 0.3333, 0.1873], ["C", 0.3333, 0.6667, 0.1873], ["C", 0.3333, 0.1667, 0.1873], ["C", 0.5, 0.5, 0.1873], ["C", 0.6667, 0.8333, 0.1873], ["C", 0.5, 1.0, 0.1873], ["C", 0.6667, 0.3333, 0.1873], ["C", 0.8333, 0.6667, 0.1873], ["C", 0.8333, 0.1667, 0.1873], ["Si", 1.0, 0.5, 0.2306], ["Si", 0.1667, 0.8333, 0.2306], ["Si", 0.0, 0.0, 0.2306], ["Si", 0.1667, 0.3333, 0.2306], ["Si", 0.3333, 0.6667, 0.2306], ["Si", 0.3333, 0.1667, 0.2306], ["Si", 0.5, 0.5, 0.2306], ["Si", 0.6667, 0.8333, 0.2306], ["Si", 0.5, 1.0, 0.2306], ["Si", 0.6667, 0.3333, 0.2306], ["Si", 0.8333, 0.6667, 0.2306], ["Si", 0.8333, 0.1667, 0.2306], ["C", 0.1667, 0.6667, 0.2451], ["C", 0.3333, 0.0, 0.2451], ["C", 0.1667, 0.1667, 0.2451], ["C", 0.3333, 0.5, 0.2451], ["C", 0.5, 0.8333, 0.2451], ["C", 0.5, 0.3333, 0.2451], ["C", 0.6667, 0.6667, 0.2451], ["C", 0.8333, 0.0, 0.2451], ["C", 0.6667, 0.1667, 0.2451], ["C", 0.8333, 0.5, 0.2451], ["C", 0.0, 0.8333, 0.2451], ["C", 0.0, 0.3333, 0.2451], ["H", 0.1667, 0.6667, 0.2696], ["H", 0.3333, 0.0, 0.2696], ["H", 0.1667, 0.1667, 0.2696], ["H", 0.3333, 0.5, 0.2696], ["H", 0.5, 0.8333, 0.2696], ["H", 0.5, 0.3333, 0.2696], ["H", 0.6667, 0.6667, 0.2696], ["H", 0.8333, 0.0, 0.2696], ["H", 0.6667, 0.1667, 0.2696], ["H", 0.8333, 0.5, 0.2696], ["H", 0.0, 0.8333, 0.2696], ["H", 0.0, 0.3333, 0.2696], ["Zr", 0.1795, 0.9824, 0.7463], ["O", 0.8512, 0.6872, 0.6671], ["O", 0.4717, 0.7094, 0.8957], ["Zr", 0.2266, 0.1092, 0.8156], ["O", 0.9477, 0.52, 0.7933], ["O", 0.9756, 0.8055, 0.7241], ["Zr", 0.2701, 0.6252, 0.8725], ["Zr", 0.4731, 0.6535, 0.6952], ["O", 0.6986, 0.6769, 0.9133], ["Zr", 0.2068, 0.5411, 0.7469], ["O", 0.5563, 0.0098, 0.9055], ["O", 0.2838, 0.8024, 0.9045], ["O", 0.5262, 0.4932, 0.9615], ["O", 0.8505, 0.2312, 0.9037], ["O", 0.2597, 0.9568, 0.835], ["O", 0.6558, 0.7269, 0.7218], ["O", 0.816, 0.9983, 0.7268], ["O", 0.8267, 0.9367, 0.8988], ["O", 0.3893, 0.8128, 0.8477], ["O", 0.4194, 0.73, 0.736], ["Zr", 0.0283, 0.3293, 0.9324], ["O", 0.9045, 0.7427, 0.7938], ["O", 0.6596, 0.3101, 0.6658], ["O", 0.3298, 0.6901, 0.9616], ["O", 0.0496, 0.0346, 0.7812], ["Zr", 0.8908, 0.6067, 0.7581], ["Zr", 0.476, 0.128, 0.6915], ["Zr", 0.3885, 0.9843, 0.8739], ["O", 0.4498, 0.2857, 0.7174], ["Zr", 0.9004, 0.8384, 0.9288], ["O", 0.6811, 0.4861, 0.7651], ["Zr", 0.4927, 0.8272, 0.9337], ["O", 0.5256, 0.0152, 0.9621], ["O", 0.7486, 0.4473, 0.8425], ["Hf", 0.9124, 0.6275, 0.831], ["O", 0.3889, 0.2784, 0.8318], ["Hf", 0.8626, 0.9021, 0.8092], ["O", 0.2099, 0.4517, 0.8478], ["Hf", 0.6764, 0.1891, 0.93], ["O", 0.0138, 0.4977, 0.9622], ["O", 0.84, 0.7618, 0.848], ["Hf", 0.3147, 0.8238, 0.8046], ["O", 0.1084, 0.3502, 0.7788], ["Zr", 0.6643, 0.7425, 0.8723], ["O", 0.8442, 0.5025, 0.7155], ["Zr", 0.2155, 0.1309, 0.9238], ["Zr", 0.9833, 0.1638, 0.752], ["O", 0.8375, 0.1917, 0.9615], ["O", 0.6828, 0.3398, 0.9635], ["O", 0.0372, 0.0702, 0.8403], ["O", 0.3314, 0.1659, 0.6641], ["Zr", 0.8388, 0.8622, 0.6959], ["Zr", 0.105, 0.6801, 0.9313], ["O", 0.1311, 0.5167, 0.9087], ["Zr", 0.5536, 0.3444, 0.8609], ["O", 0.3225, 0.9843, 0.7192], ["O", 0.0029, 0.9998, 0.9614], ["Hf", 0.0194, 0.675, 0.692], ["Zr", 0.0669, 0.4346, 0.8166], ["O", 0.8286, 0.6751, 0.9652], ["O", 0.9891, 0.499, 0.6659], ["O", 0.0979, 0.9296, 0.9103], ["O", 0.555, 0.5295, 0.8657], ["O", 0.6448, 0.1973, 0.723], ["O", 0.6414, 0.3385, 0.9066], ["O", 0.6522, 0.8335, 0.961], ["O", 0.6719, 0.772, 0.7882], ["O", 0.8123, 0.054, 0.7844], ["O", 0.1655, 0.3188, 0.9623], ["O", 0.1313, 0.1401, 0.725], ["O", 0.247, 0.6222, 0.7911], ["O", 0.3295, 0.1613, 0.9619], ["O", 0.3125, 0.4693, 0.7187], ["O", 0.3438, 0.1513, 0.7746], ["O", 0.6708, 0.2332, 0.7868], ["O", 0.8332, 0.1811, 0.6653], ["O", 0.8956, 0.2463, 0.8359], ["Zr", 0.686, 0.1088, 0.8156], ["O", 0.9907, 0.3296, 0.7264], ["O", 0.0935, 0.6234, 0.8455], ["Zr", 0.8332, 0.3178, 0.6969], ["O", 0.1067, 0.6402, 0.7313], ["O", 0.363, 0.1526, 0.8918], ["O", 0.165, 0.3208, 0.6637], ["Hf", 0.6884, 0.5083, 0.9351], ["Zr", 0.556, 0.2814, 0.757], ["O", 0.5606, 0.1326, 0.8495], ["O", 0.7398, 0.9491, 0.8438], ["O", 0.9837, 0.9917, 0.665], ["Zr", 0.919, 0.1152, 0.87], ["O", 0.4741, 0.4908, 0.6672], ["O", 0.3429, 0.671, 0.6649], ["O", 0.1601, 0.8222, 0.664], ["O", 0.0922, 0.2119, 0.9043], ["O", 0.4982, 0.9966, 0.6634], ["Zr", 0.2812, 0.2913, 0.6951], ["O", 0.1797, 0.8506, 0.778], ["Zr", 0.6277, 0.8606, 0.7557], ["O", 0.6617, 0.8171, 0.6661], ["O", 0.1505, 0.8222, 0.9643], ["O", 0.9139, 0.6371, 0.9162], ["O", 0.5155, 0.9311, 0.7889]]}, "definitions": "The barrier for holes is the channel's valence edge less the insulator's, and that for electrons is the insulator's conduction edge less the channel's. By our own rule, the glass's valence edge passes over one filled level for every 20 anions, which in oxides usually puts it 0.2 to 0.7 eV under the highest, and with nitrogen can put it further. Its conduction edge passes over up to as many empty levels that are spread over fewer than ten atoms.", "run_times": ["r²SCAN and HSE06 on the channel's crystal (8 atoms): 8 s on 16 vCPUs (Intel Xeon).", "melt, quench and vibrations of the glass with PET-MAD, 6 runs (105 atoms): 776 to 2,480 s each on 4 vCPUs (AMD EPYC, Intel Xeon).", "r²SCAN relaxation of the glass in the DFT code, 6 runs (105 atoms): 126 to 591 s each on 16 vCPUs (AMD EPYC, Intel Xeon).", "levels of the glass in the DFT code, once with HSE06 and twice with dielectric-dependent PBE0, 6 runs (105 atoms): 230 to 538 s each on 16 vCPUs (AMD EPYC, Intel Xeon).", "melt and quench of the insulator on the channel with PET-MAD, 10 runs (270 atoms): 775 to 1,828 s each on 16 vCPUs (AMD EPYC, Intel Xeon).", "r²SCAN relaxation of the stack in the DFT code, 10 runs (366 atoms): 192 to 492 s each on 16 vCPUs (AMD EPYC, Intel Xeon)."]}